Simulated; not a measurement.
{"title": "Diffusion of Ir through W₂C, by W vacancies", "series": ["Guests in W₂C, on the W site", "Ir in conducting carbides, on a metal's site"], "method": "Plane-wave PAW DFT in our DFT code, in a neutral periodic cell of the ideal crystal, of fixed size, at 0 K, with no zero-point energy or spin–orbit coupling. The learned potential PET-OMat-S 1.0 proposed starting structures, and gives none of the values. r²SCAN relaxed them with quicker settings: a 2×2×2 k-mesh, a smearing of 0.2 eV, coarser grids, larger cores for a host's late metals, and plane waves that fade out around 390 eV. r²SCAN's energies are single points at those structures, on a 6×6×6 mesh (interpolated from a coarser one) with that cutoff at 570 eV and a search for lower electronic and magnetic states, and are extrapolated from a smearing of 0.1 eV to none. PBEsol, RPBE and optB86b-vdW gave single points on the coarse mesh, with spin only where r²SCAN has moments and with those structures stretched to each one's own lattice, and take r²SCAN's correction for the mesh.", "search": "The potential found 25 forms and tried 90 paths between them. r²SCAN then made 15 relaxations, screened the saddles that could matter by single points, and made 20 climbing-image elastic bands, from bent starts. No saddle's vibrations were calculated. The search allows one vacancy, within 5.3 Å of the guest, and at most one host atom on a wrong site, so it leaves out clusters of vacancies. This is diffusion through the perfect lattice, while in a real film grain boundaries are often much faster.", "definitions": "The migration barrier is the highest saddle of the lowest path found on which the guest can travel without end, over the defect's lowest form. The pair has to travel as a whole, so the vacancy must also get round the guest, or leave it and come back. A binding energy is positive where the two attract. The activation energies are the highest saddle over the lone guest on its site, with and without the cost of making the vacancy, and hold at low temperature while few guests are paired. But where a vacancy costs less than the binding energy, most guests on these sites are paired in equilibrium, so the one with equilibrium vacancies counts from the pair, and equals the migration barrier. Clusters aren't allowed for. A guest that prefers another sort of site has to pay that difference too. A removed host atom goes to a reservoir at either of two limits. Each is where the host meets that pure element (body-centred cubic W; diamond) or, if that comes first, where the other element's vacancies cost nothing. Each method has its own limits, which are named as in r²SCAN. These are outer bounds, which ignore antisites, the host's other compounds and any that the guest would form. A relaxation volume is by how much the defect would swell the crystal at a fixed shape (which the bulk modulus also assumes), and directions are on the conventional cell's three axes.", "known_errors": "Against measurements, the main method's activation energies with equilibrium vacancies, taken at a pure element's chemical potential or midway between the two and not at these records' narrower limits, were 51% off on average (2.25 eV, and at worst 101% too high, for Mo in MoSi₂) for 10 cases in TiC, ZrC, NbC, NiAl, MoSi₂, TiSi₂, CoSi₂ and TiN, and 9 were too high. That misses our mark for the values. The other functionals erred alike. The cell's size and the search's limits explain a part. The rest, which wasn't tested, is probably that real samples are off stoichiometry, and diffuse by clusters of defects or along boundaries. So diffusion in a real film may be many decades faster. The barrier wasn't checked apart from the other terms. In tests, a final mesh 1.6 times as dense moved 9 barriers by 0.01 eV on average (0.4% of their size, and 0.03 eV at most), and 21 vacancies' formation energies by 0.03 eV on average (1.4% of their size, and 0.13 eV at most). Cells of twice the size moved 14 barriers by 0.09 eV on average (3.0% of their size, and 0.39 eV at most), and 12 vacancies' formation energies by 0.07 eV on average (2.3% of their size, and 0.29 eV at most). VASP in our DFT code's place moved 7 barriers by 0.01 eV on average (0.3% of their size, and 0.02 eV at most), and 4 vacancies' formation energies by 0.01 eV on average (0.3% of their size, and 0.02 eV at most). The search can miss a lower path or form. Of 53 routes that a test searched again, twice as hard and with other potentials, 4 ended with a saddle or a resting form over 0.1 eV lower, and 2 with one that much higher, by up to 23% of the barrier. Binding energies are less sure in proportion. The denser mesh moved 7 of them by 0.03 eV on average (9% of their size, and 0.06 eV at most), and the larger cells moved 10 by 0.04 eV (10%, and 0.14 eV at most).", "host": {"name": "W₂C", "structure": "ε-Fe₂N type, a hexagonal metal with half its octahedral holes filled", "space_group": "P-31m (162)", "r²SCAN lattice constants, Å": [5.226, 5.226, 4.745], "r²SCAN bulk modulus, GPa": 352, "supercell": "108 sites, at least 11.48 Å from their images", "formation energy, eV per atom": {"r²SCAN": -0.03, "PBEsol": -0.08, "RPBE": -0.05, "optB86b-vdW": -0.07}, "r²SCAN mean Bader charges, e": {"W": 0.89, "C": -1.78}, "r²SCAN chemical potentials, in eV from the pure elements'": {"W-rich": {"W": 0.0, "C": -0.08}, "C-rich": {"W": -0.04, "C": 0.0}}}, "values": {"migration barrier, eV": {"r²SCAN": 2.98, "PBEsol": 2.94, "RPBE": 2.89, "optB86b-vdW": 2.84}, "vacancy's formation energy, eV": {"against pure W": {"r²SCAN": 1.42, "PBEsol": 1.88, "RPBE": 1.39, "optB86b-vdW": 1.72}, "W-rich": {"r²SCAN": 1.42, "PBEsol": 1.87, "RPBE": 1.37, "optB86b-vdW": 1.7}, "C-rich": {"r²SCAN": 1.38, "PBEsol": 1.76, "RPBE": 1.31, "optB86b-vdW": 1.62}}, "activation energy with equilibrium vacancies, eV": {"W-rich": {"r²SCAN": 3.92, "PBEsol": 4.35, "RPBE": 3.83, "optB86b-vdW": 4.12}, "C-rich": {"r²SCAN": 3.88, "PBEsol": 4.25, "RPBE": 3.78, "optB86b-vdW": 4.04}}, "binding energy of the lowest pair, eV": {"r²SCAN": 0.48, "PBEsol": 0.45, "RPBE": 0.43, "optB86b-vdW": 0.42}, "activation energy at a fixed concentration of vacancies, eV": {"r²SCAN": 2.5, "PBEsol": 2.49, "RPBE": 2.47, "optB86b-vdW": 2.42}, "r²SCAN binding energy of a pair 5.23 Å apart, partly with the quicker settings, eV": 0.02, "the path's highest hop that moves the guest": {"in which": "the guest moves 3.05 Å", "its top over the lowest pair, eV": {"r²SCAN": 2.13, "PBEsol": 2.18, "RPBE": 2.09, "optB86b-vdW": 2.08}}, "directions": "That barrier is for travel along [0 0 1] or any equivalent. A vacancy that goes further than 5.3 Å from the guest wasn't tried, and might open more directions at that barrier.", "migration barrier in all three dimensions (an upper bound), eV": {"r²SCAN": 3.26, "PBEsol": 3.17, "RPBE": 3.2, "optB86b-vdW": 3.02}, "agreement": "r²SCAN, PBEsol, RPBE and optB86b-vdW put the migration barrier from 2.84 to 2.98 eV, a spread of 5% of r²SCAN's value."}, "rates": {"about": "Each is log₁₀ of a rate in s⁻¹, as ν exp(−E/kT) with that functional's energy. ν is 2.7 THz, the frequency in a sine-shaped well of the limiting hop's r²SCAN height, length and mass. That leaves out the entropy and the number of equivalent hops, which can add two or more decades, and an error of 0.1 eV is 0.75 decades at 400 °C.", "one pair's passages over the highest saddle": {"100 °C": {"r²SCAN": -27.8, "PBEsol": -27.3, "RPBE": -26.6, "optB86b-vdW": -25.9}, "400 °C": {"r²SCAN": -9.9, "PBEsol": -9.6, "RPBE": -9.2, "optB86b-vdW": -8.8}, "800 °C": {"r²SCAN": -1.5, "PBEsol": -1.4, "RPBE": -1.2, "optB86b-vdW": -0.9}}}, "the lowest form, in r²SCAN": {"form": "The guest is on a site of W, 0.18 Å from its centre. Empty site: W (3.1 Å from the guest).", "guest's nearest atoms' distances, Å": {"C": [2.04, 2.12, 2.12]}, "guest's Bader charge, e": -0.25, "guest's Bader volume, Å³": 17.8, "guest's moment, μB": 0.0, "relaxation volume, Å³": -4.6, "atoms around the guest (x y z from it, Å)": "C -0.77 -1.33 1.34; C -0.79 1.63 -1.09; C 1.81 0.13 -1.09; W -2.49 -1.38 0.12; W 0.05 -2.85 0.12; W -1.70 0.19 -2.35; W 1.02 -1.38 -2.35; W -2.47 1.63 0.13; W 2.65 -1.33 0.13; W 0.96 1.66 -2.27; W 0.99 -1.34 2.47; W -1.65 0.19 2.47; W 0.13 3.14 0.11; W 2.65 1.68 0.11"}, "the highest saddle, in r²SCAN": {"on a hop in which": "an atom of W moves 3.01 Å", "that atom's nearest atoms' distances, Å": {"C": [2.05, 2.07, 2.35], "W": [2.66], "Ir": [2.66]}, "guest's nearest atoms' distances, Å": {"C": [2.12, 2.15, 2.25], "W": [2.66, 2.74]}, "guest's Bader charge, e": -0.45, "guest's Bader volume, Å³": 16.4, "guest's moment, μB": 0.0, "relaxation volume, Å³": -3.5, "atoms around the guest (x y z from it, Å)": "C 1.54 -0.10 -1.45; C -1.19 -1.61 0.77; C -1.16 1.29 -1.43; W -2.16 -1.20 -0.98; W 0.55 -1.62 2.14; W 0.69 1.53 2.22; W 2.40 1.44 -0.25; W 2.33 -1.58 -0.20; W -0.31 2.87 -0.21; W -2.06 -0.18 2.03; W 0.61 1.44 -2.56; W 0.57 -1.56 -2.58; W -0.21 -3.24 -0.14; W -2.93 1.48 -0.36; C 1.48 2.94 0.91"}, "path": {"about": "Energies here are r²SCAN's with the quicker settings, over form A, which is the lowest with the final ones. These hops can be repeated without end, and each round advances the guest by 4.75 Å along [0 0 1] on average.", "forms": {"A": {"energy, eV": 0.0, "form": "The guest is on a site of W, 0.18 Å from its centre. Empty site: W (3.1 Å from the guest)."}, "B": {"energy, eV": 0.07, "form": "The guest is on a site of W, 0.16 Å from its centre. Empty site: W (4.1 Å from the guest)."}, "C": {"energy, eV": 0.37, "form": "The guest is on a site of W, 0.08 Å from its centre. Empty site: W (3.0 Å from the guest)."}, "D": {"energy, eV": 0.4, "form": "The guest is on a site of W, 0.16 Å from its centre. Empty site: W (3.0 Å from the guest)."}, "E": {"energy, eV": 0.34, "form": "The guest is on a site of W, 0.16 Å from its centre. Empty site: W (2.8 Å from the guest)."}}, "hops": [{"from": "B", "to": "C", "in which": "an atom of W moves 2.78 Å", "top, eV": 2.22}, {"from": "C", "to": "D", "in which": "an atom of W moves 3.01 Å", "top, eV": 2.96}, {"from": "D", "to": "D", "in which": "the guest moves 3.05 Å", "top, eV": 2.14}, {"from": "D", "to": "C", "in which": "an atom of W moves 3.01 Å", "top, eV": 2.96}, {"from": "C", "to": "E", "in which": "an atom of W moves 2.8 Å", "top, eV": 2.31}, {"from": "E", "to": "E", "in which": "the guest moves 2.69 Å", "top, eV": 1.09}, {"from": "E", "to": "C", "in which": "an atom of W moves 2.8 Å", "top, eV": 2.31}, {"from": "C", "to": "B", "in which": "an atom of W moves 2.78 Å", "top, eV": 2.22}]}, "run_times": ["r²SCAN relaxation of the perfect supercell, in our DFT code (108 atoms): 67 s on 16 vCPUs (AMD EPYC).", "r²SCAN single points at the full cutoff, on the fine mesh with a search for lower electronic states, and on the coarse mesh, in our DFT code, 2 runs (107 to 108 atoms): 456 to 607 s each on 32 vCPUs (AMD EPYC).", "single points in PBEsol, RPBE, optB86b-vdW, in our DFT code, 2 runs (107 to 108 atoms): 149 to 193 s each on 8 vCPUs (AMD EPYC, Intel Xeon).", "relaxations of a reference crystal or molecule in each functional, in our DFT code, 8 runs (1 to 9 atoms): 8 to 87 s each on 8 vCPUs (AMD EPYC, Intel Xeon).", "a search for forms and paths with the learned potential PET-OMat-S 1.0, which only proposes structures (107 atoms): 905 s on 8 vCPUs (AMD EPYC).", "a stretch of the search for the lowest path, which is many r²SCAN relaxations and elastic bands, in our DFT code (107 atoms): 399 s on one H100.", "r²SCAN single points at the full cutoff, on the fine mesh with a search for lower electronic states, and on the coarse mesh, in our DFT code, 6 runs (107 to 108 atoms): 38 to 45 s each on one H100.", "single points in PBEsol, RPBE, optB86b-vdW, in our DFT code, 2 runs (107 to 108 atoms): 12 to 30 s each on one H100.", "a search for single sites' forms with the learned potential PET-OMat-S 1.0, which only proposes structures, 2 runs (107 to 108 atoms): 92 to 412 s each on 4 vCPUs (AMD EPYC).", "r²SCAN relaxations of one site, in our DFT code, 2 runs (107 to 108 atoms): 199 to 577 s each on 8 vCPUs (AMD EPYC, AMD EPYC 9755)."]}